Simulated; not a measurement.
{"formula": "CaLaON", "space_group": "Pbcm", "property": "orbital make-up of the electronic states", "method": {"name": "r²SCAN, with Löwdin's projections of the states", "program": "our DFT code", "known_error": "In our tests on 61 crystals, our DFT code and VASP agreed within 0.05 eV on a centre and 1 point on a share nine times in ten, but another choice of orbitals often changes a share by 10 to 60% of itself, and typically moves a centre by 0.1 eV, or by 0.3 for an early metal's d and 0.7 for a metal's p."}, "notes": ["Our DFT code projects the states on free atoms' orbitals, made orthogonal by Löwdin's method, and our own script averages over energy, so counts and shares are approximate.", "A shell's centre is the mean energy of the middle 80% of its filled states, over all its element's atoms, and its marks are the means around their 10% and 90% points. Its count includes its share of the bonds, so a formally empty shell has one too.", "What a shell has below the lowest energy that is counted, as in the 2s bands of N, O and F, is left out, so its count can be short.", "Energies are from the valence-band top, and states are counted down to −12 eV. A shell may have gaps between its marks, so its centre is a mean and needn't be a level. Weight in a distant band can pull a mark far out, and the centre too.", "The shares of the highest filled and the lowest empty state are means over any states that are degenerate with them. Those within 0.3 eV can differ, since a flatter band nearby can outweigh that state.", "The rest of the states lies in shells that aren't named, such as most elements' outer s, or in no orbital, as between the atoms. Most metals' empty p shells aren't projected on, so their neighbours' counts and shares take in part of that weight.", "The empty d shell of Ca is projected on for the shares, and not for the counts.", "The d shells of Ca and La are wide enough to take in part of the neighbours' states, so their weight in the filled states can be too high.", "The f shell of La is empty in the free atom, so its count is mixed in from other states, and its weight in the filled states depends much on the projection.", "The remaining notes are on the crystal's structure and ground state.", "The crystal's relaxation began in space group Pca2_1 with 16 atoms in the primitive cell, and ended within 0.03 Å of the higher symmetry of space group Pbcm.", "The gap in r²SCAN is typically 20 to 30% too narrow, by our tests."], "structure": {"cell": {"a": 8.786, "b": 6.727, "c": 5.109}, "sites": [["Ca", "4d", 0.1149, 0.0765, 0.25], ["La", "4d", 0.3641, 0.5592, 0.25], ["O", "4d", 0.111, 0.4135, 0.25], ["N", "4d", 0.3663, 0.9185, 0.25]], "relaxed_in": "r²SCAN", "starting_structure": "a calculated one from the Open Quantum Materials Database"}, "values": {"filled_shells": {"La 5d": {"electrons_per_atom": 1.6, "centre_eV": -2.14, "lower_mark_eV": -7.7, "upper_mark_eV": -0.9}, "La 4f": {"electrons_per_atom": 0.2, "centre_eV": -1.57, "lower_mark_eV": -5.4, "upper_mark_eV": -0.5}, "O 2p": {"electrons_per_atom": 5.2, "centre_eV": -3.3, "lower_mark_eV": -3.9, "upper_mark_eV": -2.8}, "N 2p": {"electrons_per_atom": 4.1, "centre_eV": -1.34, "lower_mark_eV": -2.1, "upper_mark_eV": -0.6}}, "shares_within_0.3_eV_of_the_valence_band_top_percent": {"N 2p": 74, "La 5d": 11, "La 4f": 5, "Ca 3d": 1, "the rest": 9}, "shares_within_0.3_eV_of_the_conduction_band_bottom_percent": {"La 5d": 76, "Ca 3d": 18, "La 4f": 2, "N 2p": 1, "O 2p": 1, "the rest": 2}, "shares_of_the_highest_filled_state_percent": {"N 2p": 75, "La 5d": 11, "La 4f": 2, "Ca 3d": 2, "O 2p": 1, "the rest": 10}, "shares_of_the_lowest_empty_state_percent": {"La 5d": 78, "Ca 3d": 20, "the rest": 1}}, "ground_state": {"method": "r²SCAN", "program": "our DFT code", "energy_above_hull_meV_per_atom": 106, "magnetic_order": "none"}, "run_times": {"this_property": ["Our DFT code, r²SCAN single point with density of states, 2 runs (16 atoms, 60 k-points, 693-point k-mesh for the density of states): 15 to 18 s each on 16 vCPUs (AMD EPYC).", "Of these, the runs added for the analysis of the shells (methods run: r²SCAN) used 4.8 vCPU-minutes.", "Of these, the runs added for the analysis of the band edges (methods run: r²SCAN) used 4.0 vCPU-minutes.", "A calculation may also rest on runs that weren't added for it."]}}